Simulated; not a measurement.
{"formula": "Fe5Rh", "space_group": "C2/m", "property": "Bader charges", "method": {"name": "r²SCAN, with Bader's analysis of the density", "program": "our DFT code", "known_error": "In our tests on over 100 crystals, our DFT code's and VASP's mean charges of an element differed by 0.01 e in the median, and by about 0.3 e at most, in perchlorates, where our DFT code's match a calculation with all the electrons."}, "notes": ["Sites are numbered by element in the order of the structure's list, and are given only where an element's atoms differ by 0.05 e or more.", "A Bader charge is not an oxidation state: in a salt it's usually smaller, and in an alloy it also counts how the atoms share the space.", "Our own script averages the atoms' charges, and gives any maximum of the density on a bond between two like atoms of a non-metal or metalloid to those atoms.", "Electrons between the atoms, as in an electride, count as an atom's unless the density has a maximum there.", "The remaining notes are on the crystal's structure and ground state.", "r²SCAN puts the magnetic metals Cr, Fe and Co too low in energy beside many of their compounds, so one that has been made can seem unstable, most of all where that element is among its competing phases.", "r²SCAN can give a metal moments that are too large, or that the real one lacks, and can choose the wrong order."], "caution": "The crystal's structure or ground state is in some doubt; see the notes after the results.", "values": {"mean_charges_e": {"Fe": 0.16, "Rh": -0.78}, "charges_of_unlike_sites_e": {"Fe1": 0.06, "Fe2": 0.21, "Fe3": 0.15}, "mean_basin_volumes_Å3": {"Fe": 11.5, "Rh": 16.2}}, "structure": {"cell": {"a": 9.219, "b": 2.901, "c": 5.811, "beta": 108.53}, "sites": [["Fe", "2a", 0, 0, 0], ["Fe", "4i", 0.3316, 0, 0.6717], ["Fe", "4i", 0.332, 0, 0.1607], ["Rh", "2c", 0, 0, 0.5]], "relaxed_in": "r²SCAN", "starting_structure": "a calculated one from the Alexandria database"}, "ground_state": {"method": "r²SCAN", "program": "our DFT code", "energy_above_hull_meV_per_atom": 1, "magnetic_order": "ferromagnetic"}, "notes_on_the_results": {"notes": ["The remaining notes are on the crystal's structure and ground state.", "The ground state leaves out spin–orbit coupling, which is strong on Rh, and can change or remove the moments, and with them the order and any gap."]}, "run_times": {"this_property": ["Our DFT code, r²SCAN single point with Bader charges (6 atoms, 1,152 k-points, spin-polarised): 40 s on 16 vCPUs (AMD EPYC)."]}}